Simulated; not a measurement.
{"formula": "C18H10Cl2N2O", "space_group": "P-1", "property": "Bader charges", "method": {"name": "r²SCAN+rVV10, with Bader's analysis of the density", "program": "our DFT code", "known_error": "In our tests on over 100 crystals, our DFT code's and VASP's mean charges of an element differed by 0.01 e in the median, and by about 0.3 e at most, in perchlorates, where our DFT code's match a calculation with all the electrons."}, "notes": ["Sites are numbered by element in the order of the structure's list, and are given only where an element's atoms differ by 0.05 e or more.", "A Bader charge is not an oxidation state: in a salt it's usually smaller, and in an alloy it also counts how the atoms share the space.", "Our own script averages the atoms' charges, and gives any maximum of the density on a bond between two like atoms of a non-metal or metalloid to those atoms.", "The remaining notes are on the crystal's structure and ground state.", "In a crystal of molecules, the gap in r²SCAN+rVV10 was typically 35 to 45% narrower than by G₀W₀ in our tests."], "caution": "The crystal's structure or ground state is in some doubt; see the notes after the results.", "structure": {"cell": {"a": 6.376, "b": 10.223, "c": 12.476, "alpha": 94.28, "beta": 101.48, "gamma": 109.09}, "sites": [["C", "2i", -0.0357, 0.0221, 0.1178], ["C", "2i", 0.0088, 0.8102, 0.3495], ["C", "2i", 0.0051, 0.2486, 0.4641], ["C", "2i", 0.0906, 0.2346, 0.8607], ["C", "2i", 0.1097, 0.16, 0.7576], ["C", "2i", 0.0464, 0.9242, 0.1726], ["C", "2i", 0.0939, 0.1931, 0.5545], ["C", "2i", 0.0965, 0.2565, 0.3722], ["C", "2i", 0.2341, 0.3917, 0.0359], ["C", "2i", 0.2667, 0.2917, 0.9651], ["C", "2i", 0.274, 0.1446, 0.551], ["C", "2i", 0.2763, 0.2083, 0.3693], ["C", "2i", 0.2903, 0.963, 0.2031], ["C", "2i", 0.3633, 0.1513, 0.4579], ["C", "2i", 0.3827, 0.4485, 0.1384], ["C", "2i", 0.4529, 0.2488, 0.9984], ["C", "2i", 0.3987, 0.6956, 0.8986], ["C", "2i", 0.4327, 0.5961, 0.8284], ["H", "2i", 0.0261, 0.7084, 0.1571], ["H", "2i", 0.0302, 0.3013, 0.3031], ["H", "2i", 0.1333, 0.7133, 0.5315], ["H", "2i", 0.0882, 0.4241, 0.0115], ["H", "2i", 0.2607, 0.1323, 0.7615], ["H", "2i", 0.3454, 0.1006, 0.6193], ["H", "2i", 0.2569, 0.731, 0.8724], ["H", "2i", 0.3504, 0.2166, 0.298], ["H", "2i", 0.4841, 0.1712, 0.9458], ["H", "2i", 0.5024, 0.1134, 0.4552], ["O", "2i", 0.1847, 0.7855, 0.3525], ["N", "2i", 0.1086, 0.9013, 0.9263], ["N", "2i", 0.4868, -0.0044, 0.221], ["Cl", "2i", 0.246, 0.5286, 0.7008], ["Cl", "2i", 0.3355, 0.5724, 0.2228]], "relaxed_in": "r²SCAN+rVV10", "starting_structure": "a measured one from the Crystallography Open Database"}, "values": {"mean_charges_e": {"C": 0.18, "H": 0.09, "O": -1.18, "N": -1.25, "Cl": -0.21}, "charges_of_unlike_sites_e": {"C1": 1.0, "C2": 1.04, "C3": -0.03, "C4": 0.0, "C5": -0.06, "C6": 0.17, "C7": -0.03, "C8": -0.02, "C9": 0.04, "C10": 0.03, "C11": -0.03, "C12": -0.05, "C13": 1.02, "C14": -0.02, "C15": 0.09, "C16": -0.01, "C17": 0.02, "C18": 0.08, "H1": 0.11, "H2": 0.06, "H3": 0.08, "H4": 0.06, "H5": 0.14, "H6": 0.08, "H7": 0.12, "H8": 0.05, "H9": 0.09, "H10": 0.07}, "mean_basin_volumes_Å3": {"C": 9.9, "H": 6.2, "O": 16.5, "N": 21.8, "Cl": 29.4}}, "ground_state": {"method": "r²SCAN+rVV10", "program": "our DFT code", "energy_above_hull_meV_per_atom": 393, "magnetic_order": "none"}, "notes_on_the_results": {"notes": ["The basins leave out 4% of the cell, where the density is under 0.001 electrons per bohr³.", "The remaining notes are on the crystal's structure and ground state.", "The crystal's relaxation moved far from the starting structure.", "Its volume ends 7% smaller and its cell's a ends 6% shorter than in the measured structure from which it began. The calculation leaves out thermal and zero-point expansion."]}, "run_times": {"this_property": ["Our DFT code, r²SCAN+rVV10 single point with Bader charges (66 atoms, 60 k-points): 48 s on 16 vCPUs (AMD EPYC)."]}}